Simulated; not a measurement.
{"formula": "LaCo3", "space_group": "Pmmn", "property": "orbital make-up of the electronic states", "method": {"name": "r²SCAN, with Löwdin's projections of the states", "program": "our DFT code", "known_error": "In our tests on 61 crystals, our DFT code and VASP agreed within 0.05 eV on a centre and 1 point on a share nine times in ten, but another choice of orbitals often changes a share by 10 to 60% of itself, and typically moves a centre by 0.1 eV, or by 0.3 for an early metal's d and 0.7 for a metal's p."}, "notes": ["Our DFT code projects the states on free atoms' orbitals, made orthogonal by Löwdin's method, and our own script averages over energy, so counts and shares are approximate.", "A shell's centre is the mean energy of the middle 80% of its filled states, over all its element's atoms, and its marks are the means around their 10% and 90% points. Its count includes its share of the bonds, so a formally empty shell has one too.", "Energies are from the Fermi level, and states are counted down to −12 eV, or −17 for La 5d. A shell may have gaps between its marks, so its centre is a mean and needn't be a level. Weight in a distant band can pull a mark far out, and the centre too.", "Densities of states are of both spins, and are converged to about 5%, except beside narrow peaks and in dips. Those at the Fermi level are averaged over about 0.1 eV, so beside a steep edge they take in its tail.", "The rest of the states lies in shells that aren't named, such as most elements' outer s, or in no orbital, as between the atoms. Most metals' empty p shells aren't projected on, so their neighbours' counts and shares take in part of that weight.", "The d shell of La is wide enough to take in part of the neighbours' states, so its weight in the filled states and at the Fermi level can be too high.", "The f shell of La is empty in the free atom, so its count is mixed in from other states, and its weight in the filled states and at the Fermi level depends much on the projection.", "The remaining notes are on the crystal's structure and ground state.", "r²SCAN puts the magnetic metals Cr, Fe and Co too low in energy beside many of their compounds, so one that has been made can seem unstable, most of all where that element is among its competing phases.", "r²SCAN can give a metal moments that are too large, or that the real one lacks, and can choose the wrong order."], "values": {"filled_shells": {"La 5d": {"electrons_per_atom": 2.3, "centre_eV": -2.21, "lower_mark_eV": -4.8, "upper_mark_eV": -0.4}, "La 4f": {"electrons_per_atom": 0.2, "centre_eV": -1.8, "lower_mark_eV": -3.8, "upper_mark_eV": -0.4}, "Co 3d": {"electrons_per_atom": 7.7, "centre_eV": -2.61, "lower_mark_eV": -4.4, "upper_mark_eV": -1.0}}, "states_at_the_fermi_level_per_eV_per_atom": 0.57, "mean_states_per_eV_per_atom_in_ranges_from_the_fermi_level": {"−1.5 to 0 eV": 1.03, "−0.3 to 0 eV": 0.69, "0 to 0.3 eV": 0.59, "0 to 1.5 eV": 1.2}, "shares_at_the_fermi_level_percent": {"Co 3d": 60, "La 5d": 24, "La 4f": 2, "the rest": 14}, "states_at_the_fermi_level_per_eV_per_atom_of_its_element": {"La 5d": 0.55, "La 4f": 0.046, "Co 3d": 0.46}}, "structure": {"origin_choice": 2, "cell": {"a": 4.068, "b": 6.403, "c": 5.54}, "sites": [["La", "2a", 0.25, 0.25, 0.1202], ["Co", "2b", 0.25, 0.75, 0.3666], ["Co", "4e", 0.25, 0.0644, 0.5913]], "relaxed_in": "r²SCAN", "starting_structure": "a calculated one from the Alexandria database"}, "ground_state": {"method": "r²SCAN", "program": "our DFT code", "energy_above_hull_meV_per_atom": 11, "magnetic_order": "antiferromagnetic"}, "notes_on_the_results": {"notes": ["Within 1.5 eV of the Fermi level the density of states, per eV and atom and averaged over about 0.1 eV, is highest (1.94) at −1.20 eV. Within 1.5 eV of the Fermi level it is lowest (0.54) at +0.05 eV.", "The remaining notes are on the crystal's structure and ground state.", "The crystal lies 11 meV per atom above another structure of this formula, one from Alexandria in space group R-3m."]}, "run_times": {"this_property": ["Our DFT code, r²SCAN single point with density of states (16 atoms, 216 k-points, 960-point k-mesh for the density of states, spin-polarised): 4.0 min on 16 vCPUs (Intel Xeon)."]}}